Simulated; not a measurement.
{"material": "amorphous SiO₂/largely crystalline HfO₂ with an oxide layer of 50% Dy and 50% Y", "family": "dipole layers between amorphous silica and largely crystalline hafnia", "design": {"dopant": "Dy", "codopant": "Y", "share": 50}, "added_cations_1e14_per_cm2": {"Dy": 3.63, "Y": 3.63}, "method": "Learned potentials made this structure. NEP89 quenched the two films, and PET-MAD relaxed them, and then, with every mass set to 25 u, melted the middle of the stack at 5000 K, held it at 3200 K for 4.5 ps, cooled it to 1400 K in 9 ps and then to 100 K, and relaxed it. r²SCAN in our DFT code at 500 eV (PAW, Γ point, dipole correction) then relaxed it for up to 12 steps, towards 0.12 eV/Å. Atoms tagged 0 stayed where the potentials put them, and those tagged 2 moved as one body. The undoped stacks' and crystalline oxides' values were calculated beforehand in our DFT code, with the same PAW files. A threshold shift is the vacuum step of a blank, which is the same stack with a layer of HfO₂, less this stack's. The learned potential is poor for open 4f shells, so it melted Y in place of Dy, and only the DFT relaxation tells the two apart. There Dy is trivalent, with its 4f electrons held in the core, so their levels are left out of the gap.", "check_against_measurements": "This method missed its check: for six elements, differences between mean shifts were 0.32 V off, where 0.25 was allowed and predicting no change gives 0.44. That supports a large change's direction, and not its size. The other quantities are unchecked. Measured with Dy alone, in other stacks: about −0.25 V from a 1 nm cap, of which an unknown share reached the interface (Van Elshocht et al., Journal of Vacuum Science and Technology B 27, 209, 2009). Measured with Y alone, in other stacks: −0.14 V for 0.1 nm of its oxide, and −0.22 V for 0.7 nm (Zheng et al., IEEE Transactions on Electron Devices, 2022).", "limits": "There is no silicon channel, gate metal or fixed charge, and the layer was put at the interface by hand. The potentials have no explicit long-range electrostatics. PET-MAD's energies favour large dipoles more than r²SCAN's do, so it probably exaggerates differences between layers. The slab's free faces can set its gap. The melt's height is fixed by an assumed volume for each oxide, which the added thickness mostly repeats.", "note": "This is one small glass. Its step scatters from glass to glass by 0.6 to 1.2 V, depending on the layer, so only the mean of many is a prediction. A state's shares are as our DFT code divides it among the atoms, and another division would give other shares.", "caution": "Some of these results are doubtful; see the notes after them.", "zero_of_the_shifts": "The blank only adds HfO₂ to HfO₂, which should shift nothing, yet its vacuum step lies 0.26 ± 0.05 V from that of the stack with no layer, for an unknown cause. So the zero of these shifts is unsure by about that much, and those from the blank were mostly more negative than the measured ones.", "threshold_shift_of_all_cells_V": {"mean": -0.301, "standard_error": 0.07, "cells": 128, "mean_from_the_stack_with_no_layer": -0.036}, "r2SCAN": {"vacuum_step_hafnia_less_silica_eV": -1.151, "slab_gap_eV": 4.412, "highest_filled_state_shares": {"O": 0.95, "Si": 0.02, "Hf": 0.02, "Y": 0.01, "Dy": 0.01}, "lowest_empty_state_shares": {"O": 0.39, "Si": 0.0, "Hf": 0.61, "Y": 0.0, "Dy": 0.0}, "threshold_shift_V": -0.408, "largest_force_left_eV_per_angstrom": 0.079, "dopants": {"Dy": {"effective_coordination_number": 5.92, "oxygen_bond_angstrom": 2.301, "share_of_its_oxygens_on_Si": 0.35, "share_of_its_oxygens_on_Hf": 0.55}, "Y": {"effective_coordination_number": 5.38, "oxygen_bond_angstrom": 2.268, "share_of_its_oxygens_on_Si": 0.33, "share_of_its_oxygens_on_Hf": 0.56}}, "Si_O_Si_bridges": 44, "oxygens_on_one_Si": 8, "O_O_bonds": 0}, "structure_from_the_learned_potentials": {"cell_angstrom": [10.5, 10.5, 29.0], "elements": "O O Si O O O O Si Si O O Si O O O Si O O Si Si Si O O Si O O O Si O O Si Si O O O O O Si Si O O O Si Si O O Si O O Si O O O O O O O O O Si O Si Si O O O O Si Si O O Si O Hf O Hf O Hf Hf O O Hf Hf O O O O Hf O O O O O O O Hf O Hf O Hf O Hf O O Hf O O Hf O O O Hf O Hf O O O O O Hf O O O Hf O O O O Hf Hf O Hf Hf Hf O O O Hf O O O O O Hf Y O O Dy Y Y O O O O O O Dy Y O O O O Dy Dy", "tags": "01110100010100111001001000001100110001001010111011101010000110101111011111221112112122221122211211111212211122222222111112111212122112122221122211111111111111111111", "positions_angstrom": [[2.293, 9.936, 7.215], [7.237, 10.418, 10.419], [7.115, 8.799, 10.775], [2.717, 5.587, 10.713], [10.026, 10.475, 7.42], [0.768, 6.344, 12.458], [7.614, 9.796, 6.111], [3.198, 8.731, 6.62], [0.568, 2.601, 8.688], [3.976, 1.508, 12.747], [9.346, 1.275, 5.323], [3.962, 0.122, 11.82], [1.461, 1.271, 8.696], [9.196, 4.045, 5.455], [5.309, 3.618, 12.456], [6.66, 6.746, 9.701], [7.394, 8.789, 12.358], [6.15, 9.936, 8.267], [1.002, 10.329, 8.114], [6.842, 2.998, 12.546], [3.392, 6.002, 7.497], [3.493, 7.612, 7.773], [9.782, 4.445, 11.523], [0.441, 7.893, 5.82], [5.853, 1.203, 6.305], [0.282, 7.858, 7.462], [1.754, 5.787, 7.563], [6.083, 5.442, 6.762], [6.795, 5.684, 10.97], [4.705, 0.438, 10.399], [0.398, 6.431, 8.272], [9.341, 2.633, 6.244], [5.719, 7.978, 10.33], [3.553, 3.116, 10.606], [2.081, 8.043, 5.548], [0.166, 2.857, 7.146], [4.703, 9.292, 6.139], [2.908, 4.307, 9.73], [6.062, 10.117, 6.65], [10.09, 9.16, 5.239], [2.787, 3.828, 13.136], [6.029, 2.026, 8.766], [7.139, 5.763, 12.598], [9.2, 10.286, 6.015], [0.839, 9.509, 9.502], [1.463, 3.816, 9.242], [1.226, 9.468, 11.08], [9.614, 5.577, 7.676], [9.881, 2.04, 12.465], [3.807, 3.027, 12.193], [9.827, 2.481, 9.734], [6.267, 6.156, 8.205], [5.896, 6.308, 13.5], [4.55, 5.86, 6.296], [2.375, 0.039, 11.528], [10.116, 6.56, 5.308], [7.469, 5.895, 5.989], [5.995, 3.833, 6.766], [8.076, 2.392, 7.224], [6.02, 0.532, 9.47], [4.721, 9.631, 12.8], [9.087, 5.544, 6.1], [9.334, 2.915, 11.214], [3.85, 4.76, 8.466], [2.118, 8.092, 11.209], [2.176, 1.412, 15.669], [7.997, 7.745, 9.814], [1.527, 6.627, 11.059], [6.465, 2.39, 7.248], [7.69, 2.759, 11.173], [0.44, 6.543, 9.848], [9.935, 5.465, 12.777], [8.075, 4.377, 17.999], [8.148, 0.328, 19.678], [4.698, 0.395, 21.752], [8.19, 1.657, 23.33], [0.724, 7.57, 19.332], [1.363, 5.772, 19.527], [3.068, 2.723, 16.894], [6.436, 2.808, 23.759], [3.548, 1.202, 18.35], [6.665, 8.189, 18.183], [9.936, 4.242, 22.228], [9.827, 2.782, 16.195], [4.697, 5.644, 21.746], [9.943, 0.366, 23.705], [1.186, 0.4, 21.747], [4.692, 6.904, 23.328], [4.512, 2.958, 15.492], [4.754, 3.888, 18.044], [9.945, 8.057, 23.757], [8.193, 8.373, 21.944], [4.694, 8.371, 21.939], [4.911, 9.18, 18.264], [6.475, 4.277, 20.082], [4.69, 1.657, 23.33], [6.569, 9.519, 20.104], [4.598, 5.331, 19.488], [6.272, 1.501, 19.527], [6.592, 2.953, 18.198], [8.678, 1.924, 18.604], [1.187, 1.657, 23.329], [3.035, 6.745, 15.478], [1.187, 3.124, 21.938], [1.189, 6.908, 23.324], [2.91, 9.894, 20.141], [8.092, 9.685, 17.914], [10.058, 3.378, 18.034], [6.446, 0.366, 23.702], [4.69, 3.118, 21.936], [2.939, 5.615, 23.69], [9.942, 9.494, 22.231], [8.185, 5.65, 21.747], [2.938, 4.238, 22.225], [8.187, 3.123, 21.94], [1.181, 5.648, 21.744], [1.264, 2.337, 18.383], [2.885, 4.492, 20.146], [2.277, 9.334, 17.526], [10.053, 8.541, 18.113], [6.199, 6.674, 19.398], [2.94, 8.055, 23.756], [0.135, 7.982, 16.262], [4.736, 0.128, 19.617], [9.945, 4.634, 20.011], [6.44, 5.615, 23.704], [7.268, 10.054, 14.903], [6.44, 8.056, 23.761], [3.797, 8.093, 16.872], [6.445, 9.49, 22.233], [8.198, 0.399, 21.749], [1.674, 0.328, 18.812], [8.053, 5.579, 19.613], [6.438, 4.242, 22.23], [0.089, 10.471, 17.427], [9.937, 2.808, 23.757], [2.94, 0.365, 23.698], [8.191, 6.904, 23.332], [2.939, 2.806, 23.756], [10.343, 4.795, 14.198], [9.927, 9.875, 19.942], [1.192, 8.374, 21.934], [9.936, 5.616, 23.7], [2.943, 9.49, 22.231], [5.365, 0.981, 14.878], [7.518, 4.29, 13.237], [4.177, 9.477, 15.456], [4.065, 4.89, 14.575], [0.946, 5.977, 15.759], [8.751, 0.049, 12.962], [6.642, 1.769, 16.63], [6.902, 1.653, 13.397], [10.452, 9.56, 12.028], [8.54, 7.209, 18.513], [8.621, 6.438, 12.85], [3.283, 6.529, 18.534], [5.94, 8.449, 14.161], [1.314, 9.898, 15.574], [0.579, 5.162, 17.769], [5.811, 7.498, 16.524], [10.12, 0.478, 14.676], [2.164, 4.136, 15.824], [0.625, 2.638, 14.417], [8.629, 0.769, 16.318]]}, "structure_after_r2SCAN": {"cell_angstrom": [10.5, 10.5, 29.0], "elements": "O O Si O O O O Si Si O O Si O O O Si O O Si Si Si O O Si O O O Si O O Si Si O O O O O Si Si O O O Si Si O O Si O O Si O O O O O O O O O Si O Si Si O O O O Si Si O O Si O Hf O Hf O Hf Hf O O Hf Hf O O O O Hf O O O O O O O Hf O Hf O Hf O Hf O O Hf O O Hf O O O Hf O Hf O O O O O Hf O O O Hf O O O O Hf Hf O Hf Hf Hf O O O Hf O O O O O Hf Y O O Dy Y Y O O O O O O Dy Y O O O O Dy Dy", "tags": "01110100010100111001001000001100110001001010111011101010000110101111011111221112112122221122211211111212211122222222111112111212122112122221122211111111111111111111", "positions_angstrom": [[2.293, 9.936, 7.215], [7.206, 10.422, 10.417], [7.116, 8.784, 10.706], [2.736, 5.544, 10.716], [10.026, 10.475, 7.42], [0.781, 6.312, 12.435], [7.614, 9.796, 6.111], [3.198, 8.731, 6.62], [0.568, 2.601, 8.688], [4.028, 1.44, 12.642], [9.346, 1.275, 5.323], [3.968, 0.058, 11.727], [1.461, 1.271, 8.696], [9.196, 4.045, 5.455], [5.29, 3.592, 12.346], [6.687, 6.739, 9.668], [7.456, 8.712, 12.264], [6.15, 9.936, 8.267], [1.002, 10.329, 8.114], [6.825, 2.972, 12.424], [3.392, 6.002, 7.497], [3.493, 7.612, 7.773], [9.77, 4.444, 11.396], [0.441, 7.893, 5.82], [5.853, 1.203, 6.305], [0.282, 7.858, 7.462], [1.754, 5.787, 7.563], [6.083, 5.442, 6.762], [6.853, 5.649, 10.891], [4.644, 0.398, 10.286], [0.398, 6.431, 8.272], [9.341, 2.633, 6.244], [5.728, 7.947, 10.292], [3.561, 3.04, 10.501], [2.081, 8.043, 5.548], [0.166, 2.857, 7.146], [4.703, 9.292, 6.139], [2.907, 4.278, 9.709], [6.062, 10.117, 6.65], [10.09, 9.16, 5.239], [2.761, 3.724, 13.004], [6.029, 2.026, 8.766], [7.162, 5.712, 12.518], [9.2, 10.286, 6.015], [0.877, 9.472, 9.472], [1.442, 3.821, 9.251], [1.245, 9.411, 11.044], [9.614, 5.577, 7.676], [9.851, 2.018, 12.318], [3.811, 2.945, 12.087], [9.781, 2.461, 9.643], [6.267, 6.156, 8.205], [5.903, 6.25, 13.378], [4.55, 5.86, 6.296], [2.364, 0.0, 11.519], [10.116, 6.56, 5.308], [7.469, 5.895, 5.989], [5.995, 3.833, 6.766], [8.076, 2.392, 7.224], [6.006, 0.536, 9.449], [4.782, 9.556, 12.631], [9.087, 5.544, 6.1], [9.29, 2.918, 11.106], [3.85, 4.76, 8.466], [2.165, 8.054, 11.191], [2.259, 1.353, 15.425], [8.003, 7.76, 9.724], [1.555, 6.596, 11.044], [6.465, 2.39, 7.248], [7.651, 2.799, 11.034], [0.458, 6.539, 9.846], [9.938, 5.412, 12.683], [8.195, 4.319, 17.699], [8.25, 0.258, 19.373], [4.82, 0.319, 21.43], [8.312, 1.58, 23.009], [0.829, 7.498, 19.039], [1.467, 5.708, 19.229], [3.15, 2.658, 16.655], [6.558, 2.732, 23.438], [3.645, 1.129, 18.064], [6.774, 8.124, 17.89], [10.058, 4.166, 21.907], [9.933, 2.702, 15.945], [4.819, 5.568, 21.425], [10.064, 0.29, 23.383], [1.308, 0.324, 21.426], [4.814, 6.828, 23.006], [4.582, 2.889, 15.254], [4.875, 3.826, 17.749], [10.067, 7.981, 23.436], [8.315, 8.296, 21.623], [4.816, 8.295, 21.618], [5.021, 9.12, 17.966], [6.594, 4.21, 19.772], [4.812, 1.58, 23.009], [6.684, 9.437, 19.79], [4.711, 5.262, 19.185], [6.39, 1.422, 19.231], [6.714, 2.901, 17.929], [8.787, 1.866, 18.327], [1.309, 1.581, 23.008], [3.111, 6.703, 15.218], [1.308, 3.048, 21.616], [1.311, 6.831, 23.003], [3.031, 9.811, 19.834], [8.206, 9.619, 17.628], [10.166, 3.322, 17.763], [6.568, 0.29, 23.381], [4.811, 3.042, 21.614], [3.061, 5.539, 23.368], [10.064, 9.418, 21.91], [8.307, 5.574, 21.426], [3.06, 4.161, 21.904], [8.309, 3.047, 21.618], [1.303, 5.572, 21.423], [1.359, 2.268, 18.129], [3.002, 4.418, 19.823], [2.35, 9.257, 17.258], [10.158, 8.473, 17.826], [6.316, 6.603, 19.091], [3.062, 7.978, 23.434], [0.227, 7.931, 15.975], [4.839, 0.064, 19.307], [10.058, 4.558, 19.71], [6.562, 5.539, 23.382], [7.358, 10.001, 14.716], [6.562, 7.98, 23.44], [3.864, 8.022, 16.638], [6.567, 9.414, 21.912], [8.32, 0.323, 21.428], [1.751, 0.256, 18.552], [8.166, 5.519, 19.295], [6.56, 4.165, 21.909], [0.191, 10.412, 17.15], [10.059, 2.732, 23.436], [3.062, 0.289, 23.376], [8.313, 6.828, 23.01], [3.06, 2.73, 23.434], [10.348, 4.677, 14.055], [10.056, 9.818, 19.639], [1.314, 8.298, 21.612], [10.058, 5.54, 23.378], [3.065, 9.414, 21.909], [5.428, 0.903, 14.714], [7.507, 4.233, 13.157], [4.268, 9.426, 15.236], [4.132, 4.835, 14.385], [1.032, 5.933, 15.482], [8.751, 0.001, 12.825], [6.748, 1.725, 16.369], [6.909, 1.595, 13.205], [10.462, 9.46, 11.966], [8.647, 7.14, 18.2], [8.635, 6.384, 12.802], [3.395, 6.474, 18.245], [5.99, 8.383, 14.028], [1.396, 9.834, 15.288], [0.666, 5.11, 17.483], [5.894, 7.426, 16.249], [10.209, 0.438, 14.446], [2.272, 4.108, 15.628], [0.712, 2.558, 14.184], [8.742, 0.73, 16.089]]}, "notes_on_the_results": {"known_limit": "Where our DFT code holds a lanthanide's 4f shell in the core, it uses pslibrary's PAW files with an added f projector. That projector was set by agreement with VASP, so a repeat in VASP isn't wholly independent. "}, "run_times": ["melt and quench of 2 cells with the learned potential PET-MAD, 64 runs (164 atoms): 2,441 to 5,552 s each on 4 vCPUs (AMD EPYC, Intel Xeon).", "r²SCAN relaxation in our DFT code, 128 runs (164 atoms): 108 to 2,228 s each on 16 vCPUs (AMD EPYC, Intel Xeon).", "HSE06 single point in our DFT code, 4 runs (164 atoms): 458 to 1,429 s each on 16 vCPUs (AMD EPYC, Intel Xeon)."]}